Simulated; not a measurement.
{"material": "amorphous SiO₂/largely crystalline HfO₂ with an oxide layer of Pr, at 3.6×10¹⁴ cations/cm²", "family": "thinner and thicker dipole layers between amorphous silica and largely crystalline hafnia", "design": {"dopant": "Pr", "codopant": null, "share": 50, "cations": 4}, "added_cations_1e14_per_cm2": {"Pr": 3.63}, "method": "Learned potentials made this structure. NEP89 quenched the two films, and PET-MAD relaxed them, and then, with every mass set to 25 u, melted the middle of the stack at 5000 K, held it at 3200 K for 4.5 ps, cooled it to 1400 K in 9 ps and then to 100 K, and relaxed it. r²SCAN in our DFT code at 500 eV (PAW, Γ point, dipole correction) then relaxed it for up to 12 steps, towards 0.12 eV/Å. Atoms tagged 0 stayed where the potentials put them, and those tagged 2 moved as one body. The undoped stacks' and crystalline oxides' values were calculated beforehand in our DFT code, with the same PAW files. A threshold shift is the vacuum step of a blank, which is the same stack with a layer of HfO₂, less this stack's. The learned potential is poor for open 4f shells, so it melted La in place of Pr, and only the DFT relaxation tells the two apart. There Pr is trivalent, with its 4f electrons held in the core, so their levels are left out of the gap. The blank's layer has as many cations as this one. What HSE06 adds to the blank is taken from a blank with eight. No cell was tested for whether bonds still join the silica to the hafnia.", "check_against_measurements": "At this dose the method failed its check. With La, Al and Y, mean shifts from the blank were 0.165 V off, where predicting no shift gives 0.166, though the three came out in the measured order. From the stack with no layer, which wasn't the check's zero, they were 0.05 V off. The measured values were interpolated or scaled from other doses, and the other elements and quantities are unchecked at this one. No measured shift was compared for Pr.", "limits": "There is no silicon channel, gate metal or fixed charge, and the layer was put at the interface by hand. The potentials have no explicit long-range electrostatics. PET-MAD's energies favour large dipoles more than r²SCAN's do, so it probably exaggerates differences between layers. The slab's free faces can set its gap. The melt's height is fixed by an assumed volume for each oxide, which the added thickness mostly repeats.", "note": "This is one small glass. Its step scatters from glass to glass by 0.6 to 1.2 V, depending on the layer, so only the mean of many is a prediction. A state's shares are as our DFT code divides it among the atoms, and another division would give other shares.", "caution": "Some of these results are doubtful; see the notes after them.", "zero_of_the_shifts": "The blank only adds HfO₂ to HfO₂, which should shift nothing, yet its vacuum step lies 0.21 ± 0.05 V from that of the stack with no layer, for an unknown cause. So the zero of these shifts is unsure by about that much, and those from the blank were mostly more negative than the measured ones.", "threshold_shift_of_all_cells_V": {"mean": -0.309, "standard_error": 0.072, "cells": 127, "mean_from_the_stack_with_no_layer": -0.095}, "r2SCAN": {"vacuum_step_hafnia_less_silica_eV": -1.12, "slab_gap_eV": 4.123, "highest_filled_state_shares": {"O": 0.95, "Si": 0.01, "Hf": 0.02, "Pr": 0.02}, "lowest_empty_state_shares": {"O": 0.48, "Si": 0.02, "Hf": 0.25, "Pr": 0.25}, "threshold_shift_V": -0.294, "largest_force_left_eV_per_angstrom": 0.103, "dopants": {"Pr": {"effective_coordination_number": 5.03, "oxygen_bond_angstrom": 2.386, "share_of_its_oxygens_on_Si": 0.63, "share_of_its_oxygens_on_Hf": 0.42}}, "Si_O_Si_bridges": 43, "oxygens_on_one_Si": 10, "O_O_bonds": 0}, "structure_from_the_learned_potentials": {"cell_angstrom": [10.5, 10.5, 28.0], "elements": "O O O O O Si Si Si Si O Si Si O O O O O O O O Si Si O O Si Si O O O O Si O O Si Si O O Si O O Si Si Si Si O Si O O O O O O Si Si O O O Si O O O O O Si O O O O O Si O O Hf O Hf Hf Hf Hf O O O O O O O O O O O Hf O O O O O O O O O O O O O O Hf Hf Hf O O O O O Hf Hf Hf O O O O O Hf Hf Hf Hf Hf Hf O Hf O Hf Hf O O O O O Hf Hf O O Hf O O O O O Pr O O O O Pr Pr Pr", "tags": "0110100111100100111001010110001111000011111110111000011100000000001110012211112111212112212221211212122112122121212112121221222211221111212221121111111111", "positions_angstrom": [[1.5, 6.109, 8.628], [8.017, 7.999, 11.081], [5.551, 7.404, 11.702], [9.453, 1.032, 5.301], [7.996, 2.813, 15.155], [4.208, 8.184, 6.306], [9.647, 2.476, 6.096], [7.025, 6.743, 11.569], [9.635, 8.162, 11.309], [3.885, 9.272, 10.619], [8.063, 4.69, 9.494], [3.072, 6.487, 8.495], [7.533, 4.379, 7.998], [9.57, 4.069, 12.362], [8.498, 3.562, 5.683], [2.8, 2.696, 7.62], [2.335, 3.39, 12.135], [8.278, 8.626, 14.078], [5.421, 3.45, 15.128], [9.347, 2.106, 7.659], [7.524, 4.675, 6.411], [9.915, 0.717, 11.31], [7.769, 8.031, 7.74], [5.947, 1.273, 13.91], [6.704, 9.218, 7.77], [0.015, 6.606, 8.899], [7.088, 5.661, 10.378], [3.265, 4.152, 5.536], [8.193, 6.123, 6.027], [9.105, 8.671, 5.5], [2.341, 1.856, 11.701], [1.429, 8.515, 16.815], [9.47, 0.648, 9.76], [8.362, 3.144, 11.947], [9.963, 10.041, 5.813], [0.976, 9.902, 5.293], [5.645, 8.907, 6.585], [2.952, 1.328, 8.485], [5.924, 0.45, 10.989], [0.834, 1.207, 11.832], [6.632, 2.769, 14.284], [3.97, 7.738, 11.188], [8.891, 7.192, 13.824], [4.444, 0.483, 13.939], [9.53, 5.417, 9.38], [2.338, 2.895, 6.064], [7.671, 6.327, 13.021], [3.656, 6.681, 9.986], [6.991, 3.342, 12.802], [3.351, 7.867, 7.66], [0.69, 3.065, 5.932], [9.98, 10.101, 7.435], [4.397, 5.188, 6.174], [5.015, 10.234, 9.906], [5.911, 9.097, 9.148], [4.826, 9.466, 13.534], [5.934, 4.643, 5.971], [2.359, 10.478, 5.908], [3.961, 5.355, 7.743], [3.424, 9.337, 5.486], [2.252, 0.192, 7.54], [2.692, 1.472, 5.314], [4.458, 0.77, 8.749], [8.807, 7.499, 6.633], [10.143, 7.243, 7.496], [4.354, 6.725, 5.559], [0.016, 7.771, 10.038], [8.727, 1.512, 12.114], [8.106, 3.316, 10.334], [9.003, 0.622, 8.216], [7.481, 0.161, 7.787], [2.536, 1.601, 10.069], [3.88, 4.978, 22.278], [5.03, 3.228, 22.703], [8.041, 8.436, 18.557], [5.621, 3.333, 17.195], [10.446, 6.642, 16.968], [0.012, 10.147, 17.394], [10.28, 3.237, 22.707], [1.379, 10.154, 18.995], [1.384, 6.824, 18.991], [1.721, 3.332, 19.065], [2.588, 3.235, 22.654], [2.916, 7.507, 12.365], [5.351, 4.979, 20.889], [0.6, 3.423, 14.894], [6.696, 6.776, 19.098], [5.35, 8.48, 20.886], [10.277, 10.236, 22.702], [5.311, 10.111, 17.128], [7.835, 10.235, 22.652], [7.877, 8.484, 20.695], [5.351, 1.482, 20.884], [6.37, 1.384, 17.084], [2.585, 10.232, 22.649], [9.092, 0.963, 16.751], [1.571, 5.356, 16.912], [2.629, 1.487, 20.694], [1.108, 1.455, 17.017], [2.628, 8.486, 20.69], [9.187, 10.183, 18.929], [5.027, 10.231, 22.699], [5.025, 6.729, 22.701], [6.632, 3.228, 19.004], [5.418, 6.701, 17.566], [1.216, 10.237, 21.176], [2.45, 1.507, 18.51], [7.878, 4.983, 20.697], [10.276, 6.733, 22.703], [6.747, 5.11, 17.126], [7.834, 6.737, 22.652], [2.677, 5.748, 14.454], [6.469, 3.231, 21.177], [7.936, 1.306, 18.506], [1.219, 3.237, 21.178], [4.123, 8.192, 16.765], [3.934, 6.838, 18.919], [7.88, 1.486, 20.696], [6.611, 10.151, 18.978], [7.837, 3.234, 22.654], [2.609, 5.179, 18.584], [3.878, 8.48, 22.275], [9.128, 8.484, 22.28], [8.193, 4.849, 18.532], [6.465, 6.731, 21.178], [9.131, 4.983, 22.281], [2.584, 6.736, 22.645], [3.883, 1.481, 22.278], [9.185, 6.637, 18.629], [9.73, 2.907, 16.23], [6.466, 10.232, 21.177], [0.1, 8.486, 20.89], [3.835, 2.49, 17.509], [9.093, 2.983, 18.359], [9.387, 8.497, 16.997], [4.219, 4.96, 17.256], [9.132, 1.486, 22.281], [2.714, 8.464, 18.449], [0.101, 1.49, 20.89], [2.629, 4.981, 20.692], [1.214, 6.735, 21.174], [6.57, 8.432, 17.087], [3.824, 10.275, 18.404], [0.1, 4.985, 20.888], [9.87, 6.573, 14.948], [9.766, 9.682, 11.807], [0.992, 5.08, 12.879], [3.33, 1.123, 12.878], [4.066, 0.38, 15.517], [10.052, 7.227, 12.56], [9.453, 4.845, 16.876], [2.995, 7.956, 14.61], [7.04, 9.949, 12.657], [2.768, 3.72, 15.432]]}, "structure_after_r2SCAN": {"cell_angstrom": [10.5, 10.5, 28.0], "elements": "O O O O O Si Si Si Si O Si Si O O O O O O O O Si Si O O Si Si O O O O Si O O Si Si O O Si O O Si Si Si Si O Si O O O O O O Si Si O O O Si O O O O O Si O O O O O Si O O Hf O Hf Hf Hf Hf O O O O O O O O O O O Hf O O O O O O O O O O O O O O Hf Hf Hf O O O O O Hf Hf Hf O O O O O Hf Hf Hf Hf Hf Hf O Hf O Hf Hf O O O O O Hf Hf O O Hf O O O O O Pr O O O O Pr Pr Pr", "tags": "0110100111100100111001010110001111000011111110111000011100000000001110012211112111212112212221211212122112122121212112121221222211221111212221121111111111", "positions_angstrom": [[1.5, 6.109, 8.628], [7.906, 8.012, 11.028], [5.453, 7.477, 11.633], [9.453, 1.032, 5.301], [7.526, 2.718, 14.979], [4.208, 8.184, 6.306], [9.647, 2.476, 6.096], [6.89, 6.758, 11.468], [9.523, 8.144, 11.263], [3.804, 9.297, 10.527], [8.025, 4.648, 9.498], [3.072, 6.487, 8.495], [7.533, 4.379, 7.998], [9.048, 4.021, 12.335], [8.498, 3.562, 5.683], [2.8, 2.696, 7.62], [2.12, 3.329, 12.249], [8.268, 8.587, 14.047], [4.919, 3.285, 14.854], [9.347, 2.106, 7.659], [7.524, 4.675, 6.411], [9.72, 0.672, 11.326], [7.769, 8.031, 7.74], [5.612, 1.08, 13.841], [6.704, 9.218, 7.77], [-0.003, 6.575, 8.896], [7.024, 5.643, 10.324], [3.265, 4.152, 5.536], [8.193, 6.123, 6.027], [9.105, 8.671, 5.5], [2.15, 1.844, 11.646], [0.881, 8.326, 16.516], [9.366, 0.601, 9.767], [7.972, 2.986, 11.845], [9.963, 10.041, 5.813], [0.976, 9.902, 5.293], [5.645, 8.907, 6.585], [2.952, 1.328, 8.485], [5.903, 0.397, 10.982], [0.619, 1.267, 11.763], [6.192, 2.629, 14.086], [3.861, 7.782, 11.132], [8.704, 7.108, 13.733], [4.114, 0.31, 13.813], [9.52, 5.365, 9.411], [2.338, 2.895, 6.064], [7.441, 6.345, 12.95], [3.67, 6.666, 9.966], [6.527, 3.14, 12.578], [3.351, 7.867, 7.66], [0.69, 3.065, 5.932], [9.98, 10.101, 7.435], [4.397, 5.188, 6.174], [5.001, 10.216, 9.883], [5.894, 9.075, 9.133], [4.577, 9.302, 13.485], [5.934, 4.643, 5.971], [2.359, 10.478, 5.908], [3.961, 5.355, 7.743], [3.424, 9.337, 5.486], [2.252, 0.192, 7.54], [2.692, 1.472, 5.314], [4.458, 0.77, 8.749], [8.807, 7.499, 6.633], [10.143, 7.243, 7.496], [4.354, 6.725, 5.559], [-0.07, 7.76, 10.01], [8.465, 1.398, 12.094], [7.914, 3.208, 10.222], [9.003, 0.622, 8.216], [7.481, 0.161, 7.787], [2.438, 1.631, 10.032], [3.214, 4.746, 21.975], [4.364, 2.995, 22.4], [7.443, 8.174, 18.278], [5.046, 3.112, 16.931], [9.948, 6.371, 16.85], [-0.617, 9.9, 17.089], [9.614, 3.004, 22.404], [0.739, 9.928, 18.691], [0.768, 6.572, 18.667], [1.07, 3.092, 18.777], [1.922, 3.002, 22.351], [2.715, 7.575, 12.206], [4.684, 4.746, 20.586], [0.137, 3.24, 14.668], [6.054, 6.556, 18.804], [4.683, 8.248, 20.584], [9.61, 10.003, 22.399], [4.74, 9.88, 16.915], [7.168, 10.002, 22.349], [7.21, 8.252, 20.392], [4.685, 1.249, 20.581], [5.78, 1.168, 16.808], [1.919, 9.999, 22.346], [8.493, 0.731, 16.441], [1.045, 5.048, 16.648], [1.963, 1.254, 20.392], [0.481, 1.233, 16.725], [1.961, 8.253, 20.387], [8.554, 9.947, 18.622], [4.361, 9.998, 22.396], [4.358, 6.496, 22.399], [6.022, 3.002, 18.72], [4.83, 6.478, 17.258], [0.549, 10.004, 20.874], [1.825, 1.293, 18.206], [7.212, 4.75, 20.394], [9.61, 6.5, 22.4], [6.186, 4.883, 16.847], [7.167, 6.505, 22.35], [2.219, 5.688, 14.305], [5.802, 2.998, 20.874], [7.34, 1.077, 18.205], [0.552, 3.005, 20.876], [3.563, 8.028, 16.518], [3.32, 6.613, 18.598], [7.214, 1.254, 20.393], [5.975, 9.92, 18.691], [7.171, 3.002, 22.351], [2.057, 4.907, 18.288], [3.212, 8.247, 21.972], [8.462, 8.251, 21.977], [7.6, 4.602, 18.263], [5.798, 6.498, 20.875], [8.465, 4.75, 21.978], [1.918, 6.503, 22.342], [3.217, 1.248, 21.975], [8.565, 6.387, 18.435], [9.285, 2.684, 16.018], [5.8, 9.999, 20.874], [-0.567, 8.253, 20.587], [3.206, 2.329, 17.228], [8.503, 2.727, 18.12], [8.844, 8.188, 16.784], [3.679, 4.734, 16.974], [8.466, 1.253, 21.978], [2.118, 8.262, 18.169], [-0.565, 1.257, 20.588], [1.963, 4.748, 20.39], [0.547, 6.502, 20.871], [6.019, 8.205, 16.78], [3.2, 10.074, 18.14], [-0.567, 4.752, 20.585], [9.605, 6.298, 14.777], [9.704, 9.633, 11.827], [0.489, 4.911, 12.851], [3.094, 0.98, 12.721], [3.546, 0.218, 15.32], [9.889, 7.134, 12.479], [8.944, 4.608, 16.692], [2.427, 7.9, 14.423], [6.784, 9.79, 12.737], [2.372, 3.564, 15.099]]}, "notes_on_the_results": {"known_limit": "Where our DFT code holds a lanthanide's 4f shell in the core, it uses pslibrary's PAW files with an added f projector. That projector was set by agreement with VASP, so a repeat in VASP isn't wholly independent. "}, "run_times": ["melt and quench of 2 cells with the learned potential PET-MAD, 64 runs (154 atoms): 2,975 to 7,373 s each on 4 vCPUs (AMD EPYC, Intel Xeon).", "r²SCAN relaxation in our DFT code, 128 runs (154 atoms): 126 to 710 s each on 16 vCPUs (AMD EPYC, Intel Xeon).", "HSE06 single point in our DFT code, 4 runs (154 atoms): 412 to 942 s each on 16 vCPUs (AMD EPYC, Intel Xeon)."]}